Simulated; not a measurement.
{"formula": "CaB6", "space_group": "Pm-3m", "property": "the elastic constants, and the bulk, shear and Young's moduli", "method": {"name": "small strains, starting from the crystal as relaxed in optB88-vdW", "program": "VASP 6.6.1", "run_in": "optB88-vdW", "as_run": ["VASP strained the relaxed crystal, in optB88-vdW."], "in_general": "The cell is strained slightly along each independent direction, its atoms are relaxed, and the elastic constants are read from the stresses, in the ground state's own method and magnetic order. The moduli are Hill's means for a dense polycrystal at 0 K. They say how a perfect crystal gives at first, and nothing of when it yields or breaks. Our DFT code, VASP or ABINIT gives the forces and stresses, and our own scripts fit the constants to them. Outside our DFT code they also relax the atoms, and they correct VASP's stress for its cutoff."}, "notes": ["VASP strained the relaxed crystal, in optB88-vdW."], "caution": "Some of these results are doubtful; see the notes after them.", "structure": {"cell": {"a": 4.136}, "sites": [["Ca", "1a", 0, 0, 0], ["B", "6f", 0.2008, 0.5, 0.5]], "relaxed_in": "optB88-vdW", "starting_structure": "a measured one from the Crystallography Open Database"}, "values": {"bulk_modulus_in_GPa": 152, "shear_modulus_in_GPa": 85, "Young's_modulus_in_GPa": 215}, "notes_on_the_results": {"notes": ["Elastic constants in GPa (atoms relaxed under strains of about 1%): C₁₁ = 437, C₁₂ = 9.9, C₄₄ = 40.8.", "A polycrystal, by Hill's mean: bulk modulus 152 GPa, shear modulus 85.1 GPa, Young's modulus 215 GPa, Poisson's ratio 0.26. The crystal is so anisotropic that the mean is only a rough guide, since Reuss's and Voigt's bounds put the shear modulus between 60.3 and 110 GPa."]}, "run_times": {"this_calculation": ["The learned potential PET-OMat, finite-difference Hessian to precondition DFT's relaxation, 2 runs (7 atoms): 10 s each on 4 vCPUs (Intel Xeon).", "VASP, optB88-vdW relaxation in a fixed cell for the elastic constants, 2 runs (7 atoms, 16×16×16 k-mesh, 3 steps): 2.8 to 3.2 min each on 16 vCPUs (Intel Xeon).", "Together these used 98 vCPU-minutes."]}}